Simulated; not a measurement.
{"formula": "Zr2TeSe3", "space_group": "Cc", "property": "relaxed structure and formation energy", "method": {"name": "r²SCAN+rVV10", "program": "dft", "known_error": "On layered crystals in our tests, it missed measured formation enthalpies by 0.08 eV per atom and volumes by 1.9% on average. Its competing phases and elements may have used any of our builds. Put on one zero, their energies agreed within 0.13 meV per atom in nine of ten, but about one magnetic run in fifty ended in another state."}, "notes": ["A learned potential took the relaxation's first steps, and DFT finished it. No distortion of lower symmetry was looked for, except any that an order of spins or orbitals brings, so the crystal may be unstable against one.", "The values with spin–orbit coupling rest on a further run, with no atom moved. All the others leave it out.", "The hull is built from a list of measured and predicted phases of these elements, in the same method. Most of those were relaxed by a learned potential and then loosely by DFT, which in a few left the potential's cell as it was.", "In our tests the cohesive energies of 22 transition metals missed by 0.4 eV per atom on average, and a compound carries its elements' errors in proportion.", "A label such as Zr1 counts that element's sites, in the structure's order.", "The formation energy is relative to ω-Zr (lower in r²SCAN+rVV10 than its usual form), trigonal Te and trigonal Se.", "Its two gaps alone don't show whether spin–orbit coupling has inverted the bands.", "With spin–orbit coupling a gap in r²SCAN+rVV10 is usually too narrow, unless the bands are inverted, so it needn't be nearer the real one than the gap without."], "caution": "Some of these results are doubtful; see the notes after them.", "structure": {"cell": {"a": 13.845, "b": 7.687, "c": 6.658, "beta": 108.36}, "sites": [["Zr", "4a", 0, 0.1217, 0], ["Zr", "4a", 0.0037, 0.3712, 0.4974], ["Te", "4a", 0.3609, 0.126, 0.2396], ["Se", "4a", 0.1169, 0.3764, 0.2369], ["Se", "4a", 0.1176, 0.1267, 0.7458], ["Se", "4a", 0.3824, 0.3759, 0.7543]], "relaxed_in": "r²SCAN+rVV10", "before_relaxation": {"source": "a calculated one from the Open Quantum Materials Database", "space_group": "Cc", "cell": {"a": 14.757, "b": 7.683, "c": 6.655, "beta": 106.75}, "sites": [["Zr", "4a", 0, 0.1221, 0], ["Zr", "4a", 0.0025, 0.3708, 0.4971], ["Te", "4a", 0.3676, 0.1261, 0.2469], ["Se", "4a", 0.11, 0.3763, 0.2312], ["Se", "4a", 0.1112, 0.1269, 0.74], ["Se", "4a", 0.3881, 0.3757, 0.7602]]}}, "values": {"formation_energy_eV_per_atom": -1.425, "energy_above_hull_meV_per_atom": 17, "cohesive_energy_eV_per_atom": 5.19, "band_gap_eV": 0.25, "gap_is_direct": true, "least_direct_gap_eV": 0.25, "density_g_per_cm3": 5.4, "volume_Å3_per_atom": 28.02, "magnetic_order": "none", "formation_energy_with_spin_orbit_eV_per_atom": -1.423, "band_gap_with_spin_orbit_eV": 0.07, "least_direct_gap_with_spin_orbit_eV": 0.07, "dimensions_of_bonding": 2, "is_polar": true, "nearest_neighbours_Å": {"Zr–Se": 2.67, "Zr–Te": 2.89}, "neighbours": {"Zr1": "5 Se (3 at 2.69, 1 at 2.70 and 1 at 2.71 Å) and 1 Te at 2.89 Å [ZrSe₅Te octahedron]", "Zr2": "4 Se (1 at 2.67, 2 at 2.68 and 1 at 2.71 Å) and 2 Te at 2.92 and 2.93 Å [ZrSe₄Te₂ octahedron, angles 82 to 93°]", "Te": "3 Zr (1 at 2.89, 1 at 2.92 and 1 at 2.93 Å)", "Se1": "3 Zr (2 at 2.68 and 1 at 2.71 Å)", "Se2": "3 Zr (1 at 2.67, 1 at 2.69 and 1 at 2.70 Å)", "Se3": "3 Zr (2 at 2.69 and 1 at 2.71 Å)"}, "shortest_distances_of_other_pairs_Å": {"Zr–Zr": 3.79}, "lowest_mixture_of_other_formulas": [{"formula": "ZrSe2", "space_group": "P-3m1", "share_of_atoms": 0.75, "formation_energy_eV_per_atom": -1.57, "structure_is_from": "the Materials Project"}, {"formula": "ZrTe2", "space_group": "P-3m1", "share_of_atoms": 0.25, "formation_energy_eV_per_atom": -1.057, "structure_is_from": "the Materials Project"}], "energy_above_that_mixture_meV_per_atom": 17}, "notes_on_the_results": {"notes": ["With a gap as narrow as this crystal's, r²SCAN+rVV10 can put the wrong valley lowest, as it does in Ge.", "Through its 1 Te and 5 Se, Zr1 shares edges with 6 Zr. Through its 2 Te and 4 Se, Zr2 shares edges with 6 Zr.", "The strongest bonds, judged by their lengths, form layers, and the shortest contact between those is Te–Se at 3.88 Å.", "Another structure of this formula, one from Alexandria in space group C2/m, lies 10 meV per atom below the crystal. That structure has a formation energy of −1.435 eV per atom and 27.2 Å³ per atom, and is listed with 12 atoms in its primitive cell. On its own mesh of k-points, that structure's gap is 0.1 eV in r²SCAN+rVV10 (a full calculation, which looks between those k-points, may find it up to 1 eV narrower, or closed).", "No moments survive from a start with parallel spins.", "The band gap is direct, at Γ.", "In r²SCAN+rVV10, a gap as narrow as this crystal's is often half the real one, or less."]}, "run_times": {"relaxation_and_ground_state": ["The learned potential PET-MAD, first guess at the structure, which DFT may not use (12 atoms): 9 s on 4 vCPUs (AMD EPYC).", "r²SCAN+rVV10 single point, 3 runs (12 atoms): from 15 s (48 k-points) to 26 s (30 k-points, spin-polarised) on 4 vCPUs (AMD EPYC), summing to 57 s.", "r²SCAN+rVV10 single point, 2 runs (12 atoms): 9 s (48 k-points, spin-polarised, light settings) and 16 s (192 k-points) on 16 vCPUs (AMD EPYC).", "r²SCAN+rVV10 relaxation, 2 runs (12 atoms): 16 s (60 k-points, 9 steps) and 17 s (135 k-points, 2 steps) on 16 vCPUs (AMD EPYC).", "r²SCAN+rVV10 single point with band energies, 2 runs (12 atoms, 72 k-points): 11 s (bands at 26 k-points) and 22 s (bands at 112 k-points) on 16 vCPUs (AMD EPYC).", "r²SCAN+rVV10+SOC single point with band energies, 2 runs (12 atoms, 48 k-points): 25 s (bands at 10 k-points) and 28 s (with a search for the band edges over many further k-points) on 16 vCPUs (AMD EPYC).", "Together these used 43 vCPU-minutes."]}}